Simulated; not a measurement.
{"formula": "K2NaPaSe4", "space_group": "P2/m", "property": "band gap", "method": {"name": "HSE06, without phonons or spin–orbit coupling, but for the values that name the coupling", "program": "dft", "known_error": "In our three tests on gaps that end in an empty f level, HSE06 without spin–orbit coupling lay 0 to 1.1 eV above the measured optical gap."}, "notes": ["HSE06's band edges were sought on its k-mesh, at points where the ground state's bands lie at or near their edges, and where its own levels pointed to a narrower gap. So a place that symmetry doesn't fix is usually taken from those bands, and is only rough.", "The change that spin–orbit coupling makes to the gap is from HSE06 made self-consistent with it.", "Coordinates of k are in the reciprocal axes of the conventional cell.", "The remaining notes are on the crystal's structure and ground state.", "Few compounds of Pa have been made, so a missing competing phase is likelier than usual."], "structure": {"cell": {"a": 7.297, "b": 4.289, "c": 7.83, "beta": 107.63}, "sites": [["K", "1a", 0, 0, 0], ["K", "1e", 0.5, 0.5, 0], ["Na", "1f", 0, 0.5, 0.5], ["Pa", "1g", 0.5, 0, 0.5], ["Se", "2m", 0.2654, 0, 0.7072], ["Se", "2n", 0.281, 0.5, 0.2958]], "relaxed_in": "r²SCAN+rVV10", "starting_structure": "a calculated one from the Alexandria database"}, "values": {"band_gap_eV": 2.32, "gap_type": "indirect", "valence_top_at": "near k = (0.37, 0, −0.44)", "conduction_bottom_at": "zone-boundary point k = (0.5, 0.5, −0.5)", "least_direct_gap_eV": 2.49, "least_direct_gap_at": "zone-boundary point k = (0.5, 0.5, 0)", "band_gap_with_spin_orbit_eV": 2.1, "least_direct_gap_with_spin_orbit_eV": 2.27}, "ground_state": {"method": "r²SCAN+rVV10", "program": "dft", "energy_above_hull_meV_per_atom": 19, "band_gap_eV": 1.46, "band_gap_with_spin_orbit_eV": 1.22, "magnetic_order": "none"}, "run_times": {"this_property": ["HSE06 single point with band energies, 3 runs (8 atoms): from 31 s (16 k-points, bands at 1 k-point) to 4.7 min (72 k-points, bands at 6 k-points) on 16 vCPUs (Intel Xeon), summing to 6.9 min.", "HSE06+SOC single point with band energies (8 atoms, 16 k-points, bands at 1 k-point): 3.4 min on 16 vCPUs (Intel Xeon).", "Together these used 2.8 vCPU-hours."]}}